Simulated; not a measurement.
{"formula": "NaAuS2", "space_group": "P2_1/c", "property": "Mössbauer parameters", "of": {"nucleus": "197Au"}, "method": {"name": "r²SCAN", "program": "dft", "known_error": "Those of linear gold(I) were 11 to 38% too small, and those of square-planar gold(III) up to 1.9 mm/s off, most of all where the measured one is near zero."}, "notes": ["Spin–orbit coupling is left out, which can move the gradients at and beside Au. In our tests it moved some heavy elements' by next to nothing, and Bi's in Bi₂Se₃ by over half.", "The remaining notes are on the crystal's structure and ground state.", "The gap in r²SCAN is typically 20 to 30% too narrow, by our tests."], "values": {"sites": {"Au": {"isomer_shift_mm_per_s": null, "quadrupole_splitting_mm_per_s": 2.34, "Vzz_1e21_V_per_m2": 21.9, "asymmetry": 0.22, "Vzz_axis": "at 87° to its shortest bond (to S)"}}}, "structure": {"cell": {"a": 6.633, "b": 8.151, "c": 6.493, "beta": 103.69}, "sites": [["Na", "4e", 0.2305, 0.1308, 0.0094], ["Au", "4e", 0.2844, 0.6309, 0.997], ["S", "4e", 0.0876, 0.675, 0.2574], ["S", "4e", 0.4808, 0.0733, 0.7133]], "relaxed_in": "r²SCAN", "starting_structure": "a calculated one from the Alexandria database"}, "ground_state": {"method": "r²SCAN", "program": "dft", "energy_above_hull_meV_per_atom": 0, "magnetic_order": "none"}, "notes_on_the_results": {"notes": ["The parameters are for atoms at rest. Velocities are for the γ ray of 77.3 keV. The splitting has the sign of eQVzz, for the ground level's tabulated quadrupole moment Q of +547 mb (Stone, IAEA, INDC(NDS)-0833, 2021).", "At Au the isomer shift comes out as +2.04 mm/s.", "By Löwdin's projections in the DFT code, Au's d orbitals hold 9.36 electrons, and dxy + dx²−y² − (dxz + dyz)/2 − dz² is −0.45, with z along the axis of Vzz. These counts move charge from anions to cations, so they compare only between sites with like neighbours, and to about 0.03 electron. A positive imbalance makes Vzz more positive, but uneven p orbitals, which aren't counted, often outweigh it.", "The isomer shift is against a source in Pt, from the density at the nucleus by a straight line that is fitted to the measured shifts of 12 sites. It misses those by nearly a fifth of their range, so the shift isn't given as a value."]}, "run_times": {"this_property": ["r²SCAN single point with electric field gradients (16 atoms, 120 k-points): 27 s on 4 vCPUs (Intel Xeon).", "r²SCAN single point (16 atoms, 120 k-points): 13 s on 16 vCPUs (Intel Xeon).", "Together these used 5.3 vCPU-minutes."]}}